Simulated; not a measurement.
{"formula": "Cu3Pd13S7", "space_group": "R3m", "property": "Bader charges", "method": {"name": "r²SCAN, with Bader's analysis of the density", "program": "our DFT code", "known_error": "In our tests on over 100 crystals, our DFT code's and VASP's mean charges of an element differed by 0.01 e in the median, and by about 0.3 e at most, in perchlorates, where our DFT code's match a calculation with all the electrons."}, "notes": ["Sites are numbered by element in the order of the structure's list, and are given only where an element's atoms differ by 0.05 e or more.", "A Bader charge is not an oxidation state: in a salt it's usually smaller, and in an alloy it also counts how the atoms share the space.", "Our own script averages the atoms' charges, and gives any maximum of the density on a bond between two like atoms of a non-metal or metalloid to those atoms.", "Electrons between the atoms, as in an electride, count as an atom's unless the density has a maximum there."], "structure": {"cell": {"a": 12.665, "c": 7.645}, "sites": [["Cu", "9b", 0.078, 0.922, 0], ["Pd", "3a", 0, 0, 0.2976], ["Pd", "9b", 0.0821, 0.9179, 0.5784], ["Pd", "9b", 0.1937, 0.8063, 0.1231], ["Pd", "18c", 0.0279, 0.3919, 0.4677], ["S", "3a", 0, 0, 0.7758], ["S", "9b", 0.1664, 0.8336, 0.4094], ["S", "9b", 0.2313, 0.7687, 0.838]], "relaxed_in": "r²SCAN", "starting_structure": "a calculated one from the Materials Project"}, "values": {"mean_charges_e": {"Cu": 0.48, "Pd": 0.14, "S": -0.47}, "charges_of_unlike_sites_e": {"S1": -0.62, "S2": -0.34, "S3": -0.54}, "mean_basin_volumes_Å3": {"Cu": 11.8, "Pd": 15.8, "S": 16.2}}, "ground_state": {"method": "r²SCAN", "program": "our DFT code", "energy_above_hull_meV_per_atom": 1, "magnetic_order": "none"}, "run_times": {"this_property": ["Our DFT code, r²SCAN single point with Bader charges (23 atoms, 256 k-points): 46 s on 16 vCPUs (Intel Xeon)."]}}